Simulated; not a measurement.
{"formula": "C6H14CuN2O6", "space_group": "P2_1", "property": "relaxed structure and formation energy", "method": {"name": "r²SCAN+rVV10", "program": "dft", "known_error": "On molecular and organic crystals with hydrogen in our tests, none with a Hubbard U, it put 14 formation energies 0.1 eV per atom below their measured enthalpies, and made volumes 5% too small, on average. Its competing phases and elements may have used one too. Put on one zero, their energies agreed within 0.13 meV per atom in nine of ten, but about one magnetic run in fifty ended in another state."}, "notes": ["The hull is built from a list of measured and predicted phases of these elements, in the same method. Most of those were relaxed by a learned potential and then loosely by DFT, which in a few left the potential's cell as it was.", "In our tests the cohesive energies of 22 transition metals missed by 0.4 eV per atom on average, and a compound carries its elements' errors in proportion.", "The formation energy leaves out zero-point energy, which matters with so much hydrogen, and in our tests those of compounds rich in N–H bonds lay 0.06 to 0.19 eV per atom below their measured enthalpies.", "An organic compound can lie far above the hull and still keep, since its bonds change only over high barriers.", "The groups are judged by their atoms' distances, and leave out bonds to metals.", "A label such as N1 counts that element's sites, in the structure's order.", "The formation energy is relative to N₂ molecules, H₂ molecules, fcc Cu, graphite and O₂ molecules.", "Our list of phases has no other structure of this formula, so none was compared.", "r²SCAN binds monovalent Cu in oxides too weakly against divalent Cu and the metal, by about 0.1 eV for each Cu atom in our test against measurement. So it makes Cu₂O unstable against CuO and Cu, though the real one is stable.", "Without a U, the gap in r²SCAN+rVV10 of a compound with moments on an open d shell can be several times too narrow.", "r²SCAN+rVV10 can choose the wrong magnetic order, or give one to a crystal that really has none."], "values": {"formation_energy_eV_per_atom": -0.584, "energy_above_hull_meV_per_atom": 139, "cohesive_energy_eV_per_atom": 4.37, "band_gap_eV": 1.74, "gap_is_direct": false, "least_direct_gap_eV": 1.78, "density_g_per_cm3": 1.93, "volume_Å3_per_atom": 8.14, "magnetic_order": "antiferromagnetic", "kind_of_order_is_decided_in_this_method": true, "net_moment_μB_per_formula_unit": 0.0, "covalent_groups_of_non_metals_per_formula_unit": {"C6H10N2O4": 1, "H2O": 2}, "dimensions_of_bonding": 2, "is_polar": true, "nearest_neighbours_Å": {"H–O": 0.98, "N–H": 1.02, "H–C": 1.09, "C–O": 1.26, "N–C": 1.31, "N–Cu": 1.89}, "neighbours": {"N1": "2 H at 1.02 Å (107° apart), 1 C at 1.48 Å and 1 Cu at 2.00 Å (C–N–Cu 110°)", "N2": "2 C at 1.31 and 1.44 Å (122° apart) and 1 Cu at 1.89 Å", "H1, H3, H4, H8, H12, H13 and H14": "1 C at 1.09 to 1.10 Å", "H2": "1 N at 1.02 Å, facing 1 O at 2.02 Å (N–H···O 153°)", "H5": "1 N at 1.02 Å, facing 1 O at 1.99 Å (N–H···O 156°)", "H6": "1 O at 0.99 Å, facing 1 O at 1.64 Å (O–H···O 170°)", "H7, H9, H10 and H11": "1 O at 0.98 Å, facing 1 O at 1.88 to 1.98 Å (O–H···O 143 to 177°)", "Cu": "2 N at 1.89 and 2.00 Å and 3 O (1 at 1.94, 1 at 2.01 and 1 at 2.31 Å) [distorted CuN₂O₃ square pyramid]", "C1": "3 H (2 at 1.09 and 1 at 1.10 Å) and 1 C at 1.52 Å", "C2": "2 O at 1.26 and 1.27 Å (124° apart) and 1 C at 1.52 Å", "C3": "1 H at 1.09 Å, 1 O at 1.43 Å and 2 C at 1.52 and 1.55 Å", "C4": "2 H at 1.09 Å (108° apart), 1 N at 1.48 Å and 1 C at 1.51 Å (N–C–C 112°)", "C5": "1 H at 1.10 Å, 1 N at 1.44 Å and 2 C at 1.52 and 1.55 Å", "C6": "1 O at 1.26 Å, 1 N at 1.31 Å (O–C–N 125°) and 1 C at 1.51 Å", "O1 and O3": "1 C at 1.26 to 1.27 Å and 1 Cu at 1.94 to 2.01 Å (C–O–Cu 113 to 125°)", "O2 and O4": "2 H at 0.98 to 0.99 Å (106 to 107° apart)", "O5": "1 C at 1.26 Å and 1 Cu at 2.31 Å (C–O–Cu 111°)", "O6": "1 H at 0.98 Å and 1 C at 1.43 Å"}, "lowest_mixture_of_other_formulas": [{"formula": "(NH4)2CO3·H2O", "space_group": "Pnma", "share_of_atoms": 0.586, "formation_energy_eV_per_atom": -0.855, "structure_is_from": "OQMD"}, {"formula": "H2O", "space_group": "R-3", "share_of_atoms": 0.207, "formation_energy_eV_per_atom": -1.067, "structure_is_from": "the Materials Project"}, {"formula": "C", "share_of_atoms": 0.172}, {"formula": "Cu", "share_of_atoms": 0.035}], "energy_above_that_mixture_meV_per_atom": 139}, "measured": ["Measured at an unlisted temperature: a = 5.222 Å, b = 8.635 Å, c = 11.558 Å and β = 100.12° (Ma et al., Journal of Materials Chemistry A, 2017; COD 7236656). The relaxed volume is 8.0% smaller. In the measured cell, the relaxed fractional coordinates put every atom but H within 0.19 Å of its measured place, and every H within 0.62 Å. A measured place of H is often rough, above all where it was found with X-rays, which hardly see H and put it too near the atom that it is bonded to.", "Measured: volume 8.85 Å³/atom (296 K, diffraction)."], "structure": {"cell": {"a": 5.107, "b": 8.455, "c": 11.144, "beta": 101.3}, "sites": [["N", "2a", 0.1084, 0, 0.2608], ["N", "2a", 0.2813, 0.2877, 0.3178], ["H", "2a", -0.0194, 0.6917, 0.1729], ["H", "2a", 0.0484, 0.4617, 0.8041], ["H", "2a", 0.0771, 0.9905, 0.7971], ["H", "2a", 0.1001, 0.1362, 0.6856], ["H", "2a", 0.1794, 0.9038, 0.313], ["H", "2a", 0.2758, 0.7489, 0.9065], ["H", "2a", 0.0966, 0.7989, 0.9995], ["H", "2a", 0.2455, 0.0712, 0.1015], ["H", "2a", 0.2516, 0.5211, 0.0012], ["H", "2a", 0.4007, 0.3629, 0.9843], ["H", "2a", 0.3657, 0.7096, 0.4425], ["H", "2a", 0.4171, 0.5624, 0.224], ["H", "2a", 0.4252, 0.9347, 0.5777], ["H", "2a", 0.4865, 0.9736, 0.2117], ["Cu", "2a", 0.0065, 0.1707, 0.3678], ["C", "2a", 0.0094, 0.6007, 0.2435], ["C", "2a", 0.1987, 0.4478, 0.4817], ["C", "2a", 0.3047, 0.5801, 0.2969], ["C", "2a", 0.3217, 0.0581, 0.1999], ["C", "2a", 0.3609, 0.433, 0.3816], ["C", "2a", 0.4291, 0.2165, 0.2507], ["O", "2a", 0.0164, 0.3498, 0.4876], ["O", "2a", 0.2241, 0.4095, 0.9786], ["O", "2a", 0.2497, 0.5672, 0.5512], ["O", "2a", 0.261, 0.7431, 0.994], ["O", "2a", 0.3528, 0.7683, 0.7712], ["O", "2a", 0.4151, 0.7178, 0.3625]], "relaxed_in": "r²SCAN+rVV10", "before_relaxation": {"source": "a measured one from the Crystallography Open Database", "space_group": "P2_1", "cell": {"a": 5.222, "b": 8.635, "c": 11.558, "beta": 100.12}, "sites": [["N", "2a", 0.1038, 0, 0.269], ["N", "2a", 0.278, 0.2817, 0.3236], ["H", "2a", 0.0098, 0.6769, 0.1934], ["H", "2a", 0.0316, 0.4773, 0.7881], ["H", "2a", 0.0371, 0.9982, 0.7984], ["H", "2a", 0.0709, 0.1064, 0.6932], ["H", "2a", 0.1467, 0.914, 0.312], ["H", "2a", 0.1713, 0.7184, 0.9163], ["H", "2a", 0.1905, 0.8365, 0.9987], ["H", "2a", 0.2745, 0.057, 0.1314], ["H", "2a", 0.2738, 0.4904, 0.0165], ["H", "2a", 0.3203, 0.3353, 0.9967], ["H", "2a", 0.382, 0.7035, 0.427], ["H", "2a", 0.4054, 0.5467, 0.2332], ["H", "2a", 0.4585, 0.9206, 0.5817], ["H", "2a", 0.4654, 0.9751, 0.2329], ["Cu", "2a", 0.0024, 0.17, 0.3723], ["C", "2a", 0.0273, 0.589, 0.2451], ["C", "2a", 0.1904, 0.4448, 0.4782], ["C", "2a", 0.3111, 0.5662, 0.298], ["C", "2a", 0.3272, 0.0512, 0.216], ["C", "2a", 0.3573, 0.4259, 0.3822], ["C", "2a", 0.4305, 0.2081, 0.2622], ["O", "2a", 0.0134, 0.3497, 0.4863], ["O", "2a", 0.2195, 0.4116, 0.9744], ["O", "2a", 0.239, 0.5643, 0.5429], ["O", "2a", 0.2522, 0.7486, 0.9832], ["O", "2a", 0.3539, 0.7553, 0.7598], ["O", "2a", 0.4181, 0.7044, 0.3573]]}}, "notes_on_the_results": {"notes": ["DFT reaches this structure both by itself and after a learned potential has taken the relaxation's first steps. No distortion of lower symmetry was looked for, except any that an order of spins or orbitals brings, so the crystal may be unstable against one.", "The lowest orders that were compared lie within 1 meV per magnetic atom of each other, so in this method the crystal would order only below about 10 K, if at all, unless other pairs of spins couple more strongly.", "Its volume ends 8% smaller than in the measured structure from which it began. The calculation leaves out thermal and zero-point expansion.", "The strongest bonds, judged by their lengths, form layers and separate H₂O groups, and the shortest contact between those is H–O at 1.64 Å. Between atoms other than H it is O–O at 2.62 Å.", "The relaxed crystal is itself among the listed phases, and the Materials Project or the COD lists a sample in its space group.", "The band gap is indirect, from the zone-boundary point k = (0.5, 0.5, −0.5) to the zone-boundary point k = (0.5, 0, 0). The least direct gap lies at the zone-boundary point k = (0.5, 0.5, −0.5). Here k is in the reciprocal axes of the conventional cell."]}, "run_times": {"relaxation_and_ground_state": ["The learned potential PET-MAD, first guess at the structure, which DFT may not use (58 atoms): 39 s on 4 vCPUs (AMD EPYC).", "r²SCAN+rVV10 single point, 16 runs: from 11 s (58 atoms, 24 k-points, light settings) to 40 s (116 atoms, 15 k-points, spin-polarised, light settings) on 16 vCPUs (AMD EPYC), summing to 6.2 min.", "r²SCAN+rVV10 relaxation, 4 runs (58 atoms, spin-polarised): from 49 s (16 k-points, 12 steps) to 81 s (96 k-points, 3 steps) on 16 vCPUs (AMD EPYC), summing to 4.3 min.", "r²SCAN+rVV10 single point with band energies, 2 runs (58 atoms, 96 k-points, spin-polarised): 2.0 min (bands at 71 k-points) and 2.1 min (bands at 89 k-points) on 16 vCPUs (AMD EPYC).", "Together these used 3.9 vCPU-hours."]}}